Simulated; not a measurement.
{"formula": "C12H28Cd3N30O2", "space_group": "C2", "property": "orbital make-up of the electronic states", "method": {"name": "r²SCAN+rVV10, with Löwdin's projections of the states", "program": "our DFT code", "known_error": "In our tests on 61 crystals, our DFT code and VASP agreed within 0.05 eV on a centre and 1 point on a share nine times in ten, but another choice of orbitals often changes a share by 10 to 60% of itself, and typically moves a centre by 0.1 eV, or by 0.3 for an early metal's d and 0.7 for a metal's p."}, "notes": ["Our DFT code projects the states on free atoms' orbitals, made orthogonal by Löwdin's method, and our own script averages over energy, so counts and shares are approximate.", "A shell's centre is the mean energy of the middle 80% of its filled states, over all its element's atoms, and its marks are the means around their 10% and 90% points. Its count includes its share of the bonds, so a formally empty shell has one too.", "In our tests against measurement (in arXiv:1505.05245 and arXiv:2007.11150), r²SCAN put the d states of Zn and Cd 1.6 to 3.2 eV too high.", "Energies are from the valence-band top, and states are counted down to −12 eV, or −17 for Cd 4d. A shell may have gaps between its marks, so its centre is a mean and needn't be a level. Weight in a distant band can pull a mark far out, and the centre too.", "The shares of the highest filled and the lowest empty state are means over any states that are degenerate with them. Those within 0.3 eV can differ, since a flatter band nearby can outweigh that state.", "The remaining notes are on the crystal's structure and ground state.", "The gap in r²SCAN+rVV10 is typically 20 to 30% too narrow, by our tests."], "caution": "Some of these results are doubtful; see the notes after them.", "structure": {"cell": {"a": 12.644, "b": 14.845, "c": 8.001, "beta": 116.65}, "sites": [["Cd", "2a", 0, -0.0173, 0], ["Cd", "4c", 0.0061, 0.409, 0.2604], ["C", "4c", 0.0116, 0.1949, 0.1397], ["C", "4c", 0.0076, 0.6279, 0.6367], ["C", "4c", 0.242, 0.5249, 0.2928], ["C", "4c", 0.2523, 0.5029, 0.0413], ["C", "4c", 0.2339, 0.2855, 0.8029], ["C", "4c", 0.2642, 0.3174, 0.5723], ["O", "4c", -0.0058, 0.9199, 0.2488], ["N", "2a", 0, 0.1376, 0], ["N", "2b", 0, 0.6853, 0.5], ["N", "4c", 0.0084, 0.2803, 0.0918], ["N", "4c", 0.0044, 0.5416, 0.59], ["N", "4c", 0.0241, 0.1661, 0.3119], ["N", "4c", 0.0198, 0.6567, 0.8083], ["N", "4c", 0.1428, 0.4816, 0.18], ["N", "4c", 0.1505, 0.4677, 0.0142], ["N", "4c", 0.1383, 0.3316, 0.6856], ["N", "4c", 0.1595, 0.3531, 0.5324], ["N", "4c", 0.1845, 0.7748, 0.2616], ["N", "4c", 0.1841, 0.0383, 0.7863], ["N", "4c", 0.2078, 0.0043, 0.0981], ["N", "4c", 0.2524, 0.7508, 0.0308], ["N", "4c", 0.1766, 0.831, 0.5357], ["N", "4c", 0.2321, 0.0479, 0.5282], ["H", "4c", -0.0438, 0.123, 0.2948], ["H", "4c", 0.0218, 0.2208, 0.3866], ["H", "4c", -0.0436, 0.7031, 0.7981], ["H", "4c", 0.0182, 0.6029, 0.8851], ["H", "4c", 0.0537, 0.9607, 0.7166], ["H", "4c", 0.063, 0.8988, 0.3643], ["H", "4c", 0.1244, 0.7786, 0.5376], ["H", "4c", 0.1695, 0.0968, 0.4682], ["H", "4c", 0.1691, 0.7293, 0.9432], ["H", "4c", 0.1949, 0.5532, 0.4926], ["H", "4c", 0.2108, 0.0689, 0.1433], ["H", "4c", 0.2371, 0.4659, 0.791], ["H", "4c", 0.2012, 0.2822, 0.0268], ["H", "4c", 0.2702, 0.3559, 0.3358]], "relaxed_in": "r²SCAN+rVV10", "starting_structure": "a measured one from the Crystallography Open Database"}, "values": {"filled_shells": {"Cd 4d": {"electrons_per_atom": 10.0, "centre_eV": -7.34, "lower_mark_eV": -8.6, "upper_mark_eV": -5.5}, "C 2p": {"electrons_per_atom": 2.0, "centre_eV": -6.51, "lower_mark_eV": -10.7, "upper_mark_eV": -1.7}, "O 2p": {"electrons_per_atom": 5.1, "centre_eV": -5.78, "lower_mark_eV": -9.6, "upper_mark_eV": -3.2}, "N 2p": {"electrons_per_atom": 3.9, "centre_eV": -5.21, "lower_mark_eV": -10.0, "upper_mark_eV": -1.2}, "H 1s": {"electrons_per_atom": 0.5, "centre_eV": -8.15, "lower_mark_eV": -10.5, "upper_mark_eV": -5.5}}, "shares_within_0.3_eV_of_the_valence_band_top_percent": {"N 2p": 80, "C 2p": 15, "H 1s": 1, "the rest": 3}, "shares_within_0.3_eV_of_the_conduction_band_bottom_percent": {"H 1s": 13, "N 2p": 10, "C 2p": 5, "O 2p": 3, "the rest": 69}, "shares_of_the_highest_filled_state_percent": {"N 2p": 80, "C 2p": 15, "H 1s": 1, "the rest": 3}, "shares_of_the_lowest_empty_state_percent": {"H 1s": 18, "N 2p": 8, "C 2p": 4, "O 2p": 2, "the rest": 68}}, "ground_state": {"method": "r²SCAN+rVV10", "program": "our DFT code", "energy_above_hull_meV_per_atom": 77, "magnetic_order": "none"}, "notes_on_the_results": {"notes": ["What a shell has below the lowest energy that is counted, as in the 2s bands of N, O and F, is left out, so its count can be short. That limit may run through a band here, so the marks and centres of C 2p, N 2p and H 1s may depend on it.", "The rest of the states lies in shells that aren't named, such as most elements' outer s, or in no orbital, as between the atoms. At the conduction-band bottom it is so large that the named shells are a poor description. Most metals' empty p shells aren't projected on, so their neighbours' counts and shares take in part of that weight.", "The remaining notes are on the crystal's structure and ground state.", "The crystal's relaxation moved far from the starting structure.", "Its volume ends 5% smaller than in the measured structure from which it began."]}, "run_times": {"this_property": ["Our DFT code, r²SCAN+rVV10 single point with density of states (75 atoms, 36 k-points, 392-point k-mesh for the density of states): 5.4 min on 16 vCPUs (AMD EPYC)."]}}